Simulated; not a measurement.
{"formula": "Co2OF3", "space_group": "C2/m", "property": "magnetic ordering temperature, exchange couplings and magnons", "method": {"name": "r²SCAN+U (U = 2.3 eV on Co) fit to collinear orders' energies, with a classical Monte Carlo", "program": "The DFT code and UppASD 6.0.2", "known_error": "On oxides and fluorides with a U it was mostly too low, and came within a quarter of the measured ordering temperature for 7 of 9 in our first test but only 1 of 11 in a second, where it gave 0.1 to 2 times the measured one, and it was far too high for a ferromagnetic iodide."}, "notes": ["These values belong to the calculated collinear order, which may well not be the real one, and another order would have others.", "The couplings are from the energies of collinear orders, with the relaxed crystal held. 144 runs were made, in cells of up to 48 atoms. The k-meshes have 48 to 96 points.", "The Curie–Weiss temperature is much rougher than an ordering temperature, and can have the wrong sign where couplings compete.", "A coupling's neighbours are the number of such pairs that an atom of its first site has, on average.", "With a U the couplings and magnons may still be too strong. Classical spins order too low, which can hide that in the temperature.", "An element's sites are numbered as they come in the structure.", "The remaining notes are on the crystal's structure and ground state.", "In our tests on five chlorides and bromides, the gap in r²SCAN with a U was up to 1.5 eV too narrow. We have tested no fluoride, whose gap may be several eV too narrow.", "r²SCAN+U can choose the wrong magnetic order, or give one to a crystal that really has none."], "caution": "Some of these results are doubtful; see the notes after them.", "values": {"curie_temperature_K": null, "mean_field_temperature_K": 1090, "curie_weiss_temperature_K": -251, "model_keeps_the_order": null, "magnon_bandwidth_meV": null, "mean_spins_with_what_they_induce_μB": {"Co1": 4.0, "Co2": 3.0, "Co3": 4.0, "Co4": 3.0, "Co5": 3.5}, "chief_couplings": [{"pair": "Co5–Co5", "distance_Å": 2.61, "neighbours": 1, "spins": "parallel", "J_meV": 196.7}, {"pair": "Co5–Co5", "distance_Å": 6.53, "neighbours": 2, "spins": "parallel", "J_meV": -6.7}, {"pair": "Co5–Co5", "distance_Å": 7.03, "neighbours": 2, "spins": "parallel", "J_meV": 7.2}, {"pair": "Co5–Co5", "distance_Å": 7.47, "neighbours": 1, "spins": "parallel", "J_meV": -11.3}, {"pair": "Co3–Co5", "distance_Å": 3.26, "neighbours": 1, "spins": "parallel", "J_meV": -5.1}, {"pair": "Co3–Co4", "distance_Å": 3.32, "neighbours": 1, "spins": "opposed", "J_meV": -45.1}, {"pair": "Co3–Co4", "distance_Å": 3.72, "neighbours": 1, "spins": "opposed", "J_meV": -3.9}, {"pair": "Co2–Co3", "distance_Å": 3.39, "neighbours": 2, "spins": "opposed", "J_meV": -46.5}, {"pair": "Co2–Co3", "distance_Å": 3.65, "neighbours": 4, "spins": "opposed", "J_meV": -2.3}, {"pair": "Co1–Co5", "distance_Å": 3.52, "neighbours": 4, "spins": "opposed", "J_meV": -42.9}, {"pair": "Co1–Co5", "distance_Å": 3.71, "neighbours": 2, "spins": "opposed", "J_meV": -4.2}, {"pair": "Co1–Co5", "distance_Å": 5.48, "neighbours": 2, "spins": "opposed", "J_meV": -3.6}, {"pair": "Co4–Co5", "distance_Å": 3.65, "neighbours": 1, "spins": "opposed", "J_meV": -3.4}, {"pair": "Co4–Co5", "distance_Å": 3.65, "neighbours": 1, "spins": "opposed", "J_meV": -2.9}, {"pair": "Co4–Co5", "distance_Å": 3.73, "neighbours": 2, "spins": "opposed", "J_meV": -4.0}, {"pair": "Co2–Co5", "distance_Å": 3.74, "neighbours": 2, "spins": "opposed", "J_meV": -5.4}, {"pair": "Co1–Co3", "distance_Å": 3.78, "neighbours": 2, "spins": "opposed", "J_meV": -6.1}, {"pair": "Co3–Co3", "distance_Å": 4.33, "neighbours": 2, "spins": "parallel", "J_meV": -9.3}, {"pair": "Co4–Co4", "distance_Å": 5.37, "neighbours": 2, "spins": "parallel", "J_meV": 4.7}, {"pair": "Co4–Co4", "distance_Å": 6.25, "neighbours": 1, "spins": "parallel", "J_meV": 9.4}, {"pair": "Co4–Co4", "distance_Å": 6.82, "neighbours": 1, "spins": "parallel", "J_meV": 8.4}, {"pair": "Co1–Co1", "distance_Å": 5.55, "neighbours": 4, "spins": "parallel", "J_meV": 10.3}]}, "structure": {"cell": {"a": 8.983, "b": 6.531, "c": 8.995, "beta": 93.31}, "sites": [["Co", "2a", 0, 0, 0], ["Co", "2d", 0, 0.5, 0.5], ["Co", "4i", 0.1471, 0, 0.6142], ["Co", "4i", 0.2405, 0, 0.2625], ["Co", "4i", 0.3934, 0, 0.8952], ["O", "4g", 0, 0.2806, 0], ["O", "4i", 0.278, 0, 0.4795], ["F", "4h", 0, 0.1912, 0.5], ["F", "4i", 0.0101, 0, 0.2334], ["F", "4i", 0.2252, 0, 0.0351], ["F", "4i", 0.4699, 0, 0.2713], ["F", "8j", 0.2424, 0.3087, 0.2416]], "relaxed_in": "r²SCAN+U (U = 2.3 eV on Co)", "starting_structure": "a calculated one from the Materials Project"}, "ground_state": {"method": "r²SCAN+U", "program": "dft", "energy_above_hull_meV_per_atom": 69, "magnetic_order": "ferrimagnetic", "kind_of_order_is_decided_in_this_method": false}, "notes_on_the_results": {"notes": ["Those differ slightly, which adds to the error of any difference between the runs, and can by itself fail a check.", "They are fitted to E = −Σ J e·e over pairs of unit vectors, so a positive J favours parallel spins. There are 74 couplings, out to 7.5 Å, which take in those of longer bonds. Of the couplings, 52 are too small to tell from none, and taken as none. The fit has no separate term for 10 bonds within that reach, the shortest at 7.14 Å, so their couplings are either missing or taken in by others. The fit misses the energies by 3.4 meV per spin, where those energies span 140 meV per spin. With only 8 of the couplings it misses by 5.3, so the others may be standing in for something else, and the results are rough.", "All of one atom's couplings add up to: Co1 +241, Co2 +113, Co3 +82.6, Co4 +90.6, Co5 +295 meV. In such a sum each counts as positive where it favours this order. In the model, parallel spins lie 110 meV per spin above this order, with the structure held.", "Cooled in UppASD, the model ends in a spiral or canted state, 0.10 meV per spin below this order. That gain is 0.1% of the cooled state's energy. In that state the Co1–Co3 pairs at 3.78 Å that are opposed in this order have a mean cosine of −0.79, and the Co5–Co5 pairs at 7.47 Å that are parallel in this order have a mean cosine of +0.30. The gain is under twice what the fit misses its own energies by, so it doesn't show which state is really lower.", "In a classical Monte Carlo (UppASD) the cooled state orders at 395 K, against 1090 K in mean field. Since that state isn't the collinear order that was calculated, only the mean-field figure, which is nearly the same for both, is given as a value. In a ferrimagnet the Curie–Weiss temperature describes only the susceptibility far above the transition, and says little about the transition itself.", "With the same couplings, quantum spins that all had one S would have mean-field and Curie–Weiss temperatures (S + 1)/S times as large as these classical ones. But the model's moments differ in size, and if the real spins do too, no such factor holds.", "The remaining notes are on the crystal's structure and ground state.", "Another structure of this formula, one from the Materials Project in space group Imma, lies 8 meV per atom below the crystal."]}, "run_times": {"this_property": ["r²SCAN+U single point, 137 runs (spin-polarised): from 10 s (24 atoms, 96 k-points) to 16 min (48 atoms, 48 k-points) on 16 vCPUs, summing to 5.9 h.", "r²SCAN+U single point, with its SCF unconverged, 7 runs (48 atoms, 48 k-points, spin-polarised): 11 to 37 min each on 16 vCPUs (Intel Xeon), summing to 3.0 h.", "r²SCAN+U single point, 7 runs (48 atoms, 48 k-points, spin-polarised): 20 to 34 min each on 32 vCPUs (Intel Xeon), summing to 3.1 h.", "UppASD, classical Heisenberg Monte Carlo temperature scan with the model's ground state (8 spins and 46 couplings per cell, supercells of some thousands of spins): 28 s on 16 vCPUs (AMD EPYC).", "Together these used 243 vCPU-hours."]}}